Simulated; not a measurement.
{"formula": "KAuNpS3", "space_group": "Cmcm", "property": "refractive index and optical absorption", "method": {"name": "r²SCAN+rVV10 by independent particles, moved to HSE06's gap, without excitons, local fields, phonons or spin–orbit coupling", "program": "dft", "known_error": "We have no test on magnets, and in our tests on 54 other crystals with direct gaps over 1.2 eV, it missed the refractive index measured below the gap by 3% on average."}, "notes": ["Spin–orbit coupling, which is left out, splits a partly filled f shell, and may change the gap and this spectrum markedly.", "The onsets share the error of HSE06's gap. We have no test on such magnets, and in our tests on four magnetic dioxides of actinides HSE06 missed the measured gap by 0.3 eV on average.", "The remaining notes are on the crystal's structure and ground state.", "A partly filled 5f shell has several states in r²SCAN, and a calculation can end in one that is up to 0.1 eV per atom above the lowest, with another gap and another ranking of the magnetic orders.", "The ground state's moments on neptunium are the spins alone, without the orbital moments that spin–orbit coupling brings. The real moments on neptunium, and their order, may be quite different, or they may vanish.", "r²SCAN puts the filled 5f levels of neptunium too high and the empty ones too low, so the real gap may be much wider than r²SCAN's.", "With spin–orbit coupling a gap in r²SCAN+rVV10 is usually too narrow, so it needn't be nearer the real one than the gap without.", "r²SCAN+rVV10 can choose the wrong magnetic order, or give one to a crystal that really has none."], "caution": "Some of these results are doubtful; see the notes after them.", "values": {"refractive_index_at_long_wavelengths": 2.53, "electronic_permittivity": 6.39, "refractive_index_at_589_nm": 2.96, "refractive_index_at_589_nm_by_polarisation": {"along a": 3.12, "along b": 2.41, "along c": 3.29}, "birefringence_at_long_wavelengths": 0.421, "birefringence_at_589_nm": 0.878, "abbe_number": null, "onset_of_direct_absorption_at_1_per_μm_eV": 2.05, "onset_above_band_gap_eV": 0.05, "onset_of_direct_absorption_at_10_per_μm_eV": 2.3, "direct_absorption_at_589_nm_per_μm": 2.0, "efficiency_of_an_ideal_solar_cell_0.5_μm_thick_by_direct_absorption_percent": 20.7}, "structure": {"cell": {"a": 4.056, "b": 13.873, "c": 10.331}, "sites": [["K", "4c", 0, 0.2606, 0.25], ["Au", "4c", 0, 0.5576, 0.25], ["Np", "4a", 0, 0, 0], ["S", "4c", 0, 0.9377, 0.25], ["S", "8f", 0, 0.3706, 0.5386]], "relaxed_in": "r²SCAN+rVV10", "starting_structure": "a calculated one from the Alexandria database"}, "ground_state": {"method": "r²SCAN+rVV10", "program": "dft", "energy_above_hull_meV_per_atom": 0, "magnetic_order": "antiferromagnetic"}, "notes_on_the_results": {"notes": ["Every transition is moved up by 1.08 eV, which makes the least direct gap 2.03 eV, as in HSE06. The band gap in HSE06 is 2.00 eV, and without phonons nothing is absorbed between the two.", "The transition across r²SCAN+rVV10's least direct gap is forbidden or nearly so: its Kane energy 2|p|²/m is under 0.01 eV. The first transition at that point whose mean Kane energy is 1 eV or more lies 2.34 eV higher.", "Some polarisation reaches 1 per μm at 2.03 eV, and at 2.44 eV all of them do, a spread of 0.41 eV. By axis, it is first reached at 2.03 eV along a, 2.44 eV along b and 2.10 eV along c.", "Up to 9 eV, the mean ε₂, smoothed by 0.1 eV, has peaks of 3.6 at 2.5 eV and 6.8 at 5.6 eV.", "Light of 589 nm lies above the direct gap, so the index there is the real part of a complex one, which we haven't tested and which can change fast with the wavelength. The mean index doesn't rise from 656 nm to 486, where it is 2.79 and 2.70, so it has no Abbe number.", "Sunlight (AM1.5G) offers 14.6 mA/cm² above the band gap of 2.00 eV, of which a film 500 nm thick on a mirror, with no reflection at its front, absorbs 13.2. With only the radiative loss of a perfect absorber with that gap, a film's efficiency would be 20.7%. That is as uncertain as the absorption near the edge.", "The shift exceeds the gap that it corrects, so the strength of the absorption near the edge is uncertain. Where that absorption is strong, the index is uncertain too, even at long wavelengths. In a magnet one shift for all transitions is crude, and those within an ion's own shell, which colour many such crystals, are missing. With Np, spin–orbit coupling could lower the edge by anything from almost nothing to about 1.2 eV, and no value from this spectrum is corrected for that. If p, d or f levels of Au and Np form a band edge, spin–orbit coupling mixes them, which can brighten a weak or forbidden transition, though not one that parity forbids, and can shrink the spread between polarisations. r²SCAN+rVV10 misplaces the f levels of Np, so the transitions from or to them are unreliable."]}, "run_times": {"this_property": ["HSE06 single point with band energies, 2 runs (24 atoms, 12 k-points, bands at 6 k-points, spin-polarised): 12 to 13 min each on 32 vCPUs (Intel Xeon).", "PBEsol+U single point, 2 runs (24 atoms, 6 k-points, spin-polarised): 48 to 76 s each on 4 vCPUs (Intel Xeon).", "PBEsol+U search for the lowest filling of the orbitals (24 atoms, 6 k-points, spin-polarised, light settings): 19 min on 4 vCPUs (Intel Xeon).", "r²SCAN+rVV10 single point with independent-particle optics, 2 runs (24 atoms, 72 k-points, spin-polarised): 5.8 min (1 k-point for the optics, 84 empty bands) and 29 min (155 empty bands, k·p interpolation between the k-points) on 16 vCPUs (Intel Xeon).", "Together these used 24 vCPU-hours."]}}